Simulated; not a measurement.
{"formula": "Cs2Ag2ZrTe4", "space_group": "C222", "property": "shifts of the vibrations at Γ with pressure", "method": {"name": "harmonic modes at Γ, from force constants by displacements in r²SCAN+rVV10, in cells with 2% less and more volume, with the shape and atoms relaxed", "program": "The DFT code, with our own scripts for the modes and their slopes", "known_error": "In our tests on 14 insulators without moments, half of 62 measured slopes, all under 10 cm⁻¹ per GPa, were met within 0.4, and nine in ten within 1.1."}, "notes": ["A Grüneisen parameter is −d ln ν/d ln V, and a slope is that times the frequency over the bulk modulus, both at zero pressure and 0 K.", "Under 50 cm⁻¹ neither a Grüneisen parameter nor a slope counts as a value, since a small error in the forces can change them much.", "In our tests, two codes' Grüneisen parameters differed by up to 0.15 for lines above 170 cm⁻¹, and mostly by up to 0.4 for those from 90 to 150, and none under 90 was compared. For a line near 90 cm⁻¹ that pressure softens fast, they were −5.9 and −4.4.", "Polar modes are taken at their transverse frequencies.", "The values leave out spin–orbit coupling.", "The remaining notes are on the crystal's structure and ground state.", "r²SCAN+rVV10 puts Cu's and Ag's filled d levels too high, so such a compound's gap is typically 0.6 to 1.1 eV too narrow, and can close."], "values": {"highest_mode_slope_cm-1_per_GPa": 4.1, "highest_mode_gruneisen_parameter": 0.4, "least_gruneisen_parameter_of_modes_from_50_cm-1": 0.26, "modes": [{"frequency_cm-1": 39, "symmetry": "B2", "allowed_in": "Raman and infrared", "gruneisen_parameter": null, "slope_cm-1_per_GPa": null, "kinetic_energy_and_motion": "Ag 45%, Te 32%, Cs 23%"}, {"frequency_cm-1": 41, "symmetry": "B3", "allowed_in": "Raman and infrared", "gruneisen_parameter": null, "slope_cm-1_per_GPa": null, "kinetic_energy_and_motion": "Cs 54%, Te 23%, Ag 22%"}, {"frequency_cm-1": 48, "symmetry": "B1", "allowed_in": "Raman and infrared", "gruneisen_parameter": null, "slope_cm-1_per_GPa": null, "kinetic_energy_and_motion": "Te 50%, Ag 43%"}, {"frequency_cm-1": 48, "symmetry": "B3", "allowed_in": "Raman and infrared", "gruneisen_parameter": null, "slope_cm-1_per_GPa": null, "kinetic_energy_and_motion": "Cs 43%, Te 37%, Ag 19%"}, {"frequency_cm-1": 51, "symmetry": "B2", "allowed_in": "Raman and infrared", "gruneisen_parameter": 1.9, "slope_cm-1_per_GPa": 4.3, "kinetic_energy_and_motion": "Cs 58%, Te 22%, Ag 20%"}, {"frequency_cm-1": 56, "symmetry": "A", "allowed_in": "Raman", "gruneisen_parameter": 1.8, "slope_cm-1_per_GPa": 4.5, "kinetic_energy_and_motion": "Cs 95%"}, {"frequency_cm-1": 58, "symmetry": "B1", "allowed_in": "Raman and infrared", "gruneisen_parameter": 2.7, "slope_cm-1_per_GPa": 6.8, "kinetic_energy_and_motion": "Cs 67%, Te 21%"}, {"frequency_cm-1": 62, "symmetry": "B3", "allowed_in": "Raman and infrared", "gruneisen_parameter": 2.4, "slope_cm-1_per_GPa": 6.6, "kinetic_energy_and_motion": "Cs 77%"}, {"frequency_cm-1": 66, "symmetry": "B2", "allowed_in": "Raman and infrared", "gruneisen_parameter": 2.1, "slope_cm-1_per_GPa": 6.1, "kinetic_energy_and_motion": "Cs 80%"}, {"frequency_cm-1": 70, "symmetry": "B2", "allowed_in": "Raman and infrared", "gruneisen_parameter": 0.9, "slope_cm-1_per_GPa": 2.8, "kinetic_energy_and_motion": "Te 68%, Zr 18%"}, {"frequency_cm-1": 83, "symmetry": "B3", "allowed_in": "Raman and infrared", "gruneisen_parameter": 1.1, "slope_cm-1_per_GPa": 3.9, "kinetic_energy_and_motion": "Te 53%, Ag 35%"}, {"frequency_cm-1": 83, "symmetry": "B1", "allowed_in": "Raman and infrared", "gruneisen_parameter": 1.1, "slope_cm-1_per_GPa": 4.1, "kinetic_energy_and_motion": "Te 51%, Ag 39%"}, {"frequency_cm-1": 88, "symmetry": "A", "allowed_in": "Raman", "gruneisen_parameter": 1.0, "slope_cm-1_per_GPa": 4.0, "kinetic_energy_and_motion": "Te 96%"}, {"frequency_cm-1": 103, "symmetry": "B3", "allowed_in": "Raman and infrared", "gruneisen_parameter": 1.6, "slope_cm-1_per_GPa": 7.2, "kinetic_energy_and_motion": "Ag 53%, Te 41%; stretches Ag–Te"}, {"frequency_cm-1": 104, "symmetry": "B2", "allowed_in": "Raman and infrared", "gruneisen_parameter": 1.5, "slope_cm-1_per_GPa": 6.8, "kinetic_energy_and_motion": "Ag 63%, Te 30%; stretches Ag–Te"}, {"frequency_cm-1": 107, "symmetry": "B1", "allowed_in": "Raman and infrared", "gruneisen_parameter": 1.6, "slope_cm-1_per_GPa": 7.7, "kinetic_energy_and_motion": "Ag 47%, Te 46%; stretches Ag–Te"}, {"frequency_cm-1": 119, "symmetry": "A", "allowed_in": "Raman", "gruneisen_parameter": 1.1, "slope_cm-1_per_GPa": 6.0, "kinetic_energy_and_motion": "Te 99%; stretches Ag–Te"}, {"frequency_cm-1": 124, "symmetry": "B2", "allowed_in": "Raman and infrared", "gruneisen_parameter": 1.8, "slope_cm-1_per_GPa": 9.8, "kinetic_energy_and_motion": "Te 63%, Ag 36%; stretches Ag–Te"}, {"frequency_cm-1": 125, "symmetry": "B1", "allowed_in": "Raman and infrared", "gruneisen_parameter": 1.4, "slope_cm-1_per_GPa": 7.7, "kinetic_energy_and_motion": "Te 58%, Ag 41%; stretches Ag–Te"}, {"frequency_cm-1": 127, "symmetry": "B3", "allowed_in": "Raman and infrared", "gruneisen_parameter": 1.4, "slope_cm-1_per_GPa": 7.8, "kinetic_energy_and_motion": "Te 57%, Ag 41%; stretches Ag–Te"}, {"frequency_cm-1": 158, "symmetry": "A", "allowed_in": "Raman", "gruneisen_parameter": 0.4, "slope_cm-1_per_GPa": 2.7, "kinetic_energy_and_motion": "Te 100%"}, {"frequency_cm-1": 227, "symmetry": "B3", "allowed_in": "Raman and infrared", "gruneisen_parameter": 0.39, "slope_cm-1_per_GPa": 4.0, "kinetic_energy_and_motion": "Zr 71%, Te 27%; stretches Zr–Te"}, {"frequency_cm-1": 229, "symmetry": "B2", "allowed_in": "Raman and infrared", "gruneisen_parameter": 0.26, "slope_cm-1_per_GPa": 2.7, "kinetic_energy_and_motion": "Zr 67%, Te 31%; stretches Zr–Te"}, {"frequency_cm-1": 230, "symmetry": "B1", "allowed_in": "Raman and infrared", "gruneisen_parameter": 0.4, "slope_cm-1_per_GPa": 4.1, "kinetic_energy_and_motion": "Zr 70%, Te 29%; stretches Zr–Te"}], "bulk_modulus_GPa": 23, "percent_change_of_axes_for_1_percent_of_volume": {"a": 0.28, "b": 0.45, "c": 0.27}}, "structure": {"cell": {"a": 6.547, "b": 15.207, "c": 6.543}, "sites": [["Cs", "4k", 0.25, 0.25, 0.2601], ["Ag", "2a", 0, 0, 0], ["Ag", "2c", 0.5, 0, 0.5], ["Zr", "2b", 0, 0.5, 0], ["Te", "8l", 0.2429, 0.3943, 0.7582]], "relaxed_in": "r²SCAN+rVV10", "starting_structure": "a measured one from the Crystallography Open Database"}, "ground_state": {"method": "r²SCAN+rVV10", "program": "dft", "energy_above_hull_meV_per_atom": 0, "magnetic_order": "none"}, "notes_on_the_results": {"notes": ["A separate calculation of its harmonic spectrum, by frozen waves, found no imaginary mode at its own wavevectors."]}, "run_times": {"this_property": ["r²SCAN+rVV10 relaxation in a fixed cell, 6 runs (9 atoms, 120 k-points): from 11 s (1 step) to 25 s (3 steps) on 16 vCPUs (AMD EPYC), summing to 1.8 min.", "r²SCAN+rVV10 finite-difference Γ-point phonons with their ground state, 3 runs (9 atoms, 48 k-points): 67 to 70 s each on 16 vCPUs (Intel Xeon), summing to 3.4 min.", "Together these used 84 vCPU-minutes."]}}